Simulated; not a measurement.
{"material": "amorphous Sb₃₄Ge₃₂Te₃₄", "family": "selector and phase-change alloys", "design": {"base": "Te", "second": "Sb", "second_percent": 34, "third": "Ge", "third_percent": 32, "fourth": null, "fourth_percent": 0}, "nominal_atomic_percent": {"Ge": 32.0, "Sb": 34.0, "Te": 34.0}, "method": "One cell of this glass, which learned potentials quenched from the melt and DFT then relaxed. One cell's values scatter about the glass's. The melts were cooled under a load, which was chosen to bring six trial glasses near their measured densities. So fast a quench leaves more disorder than a real glass has, and the composition may really crystallise or unmix. VASP then calculated the cells in r²SCAN+rVV10 at one k-point, without spin. A cell counts as relaxed if no force is over 0.15 eV/Å. A learned potential proposes how the ions follow a strain or a field, and directions in which it slides are pinned. That can leave one cell's modulus a fifth too high. The moduli are Voigt's averages, an upper bound. Neighbours are counted within 0.4 Å of the sum of their covalent radii but not across four-membered rings, and their means are over the atoms. The mean bond length averages each kind of bond's median. The formation energy is from the elements' crystals and molecules, whose runs had their own cutoff and k-meshes, with no correction. The electrons' responses are plain r²SCAN's. The spectrum is of independent electrons on a finer mesh, with the empty bands raised by HSE06's shift. Tauc's line is fitted where α is 100,000 to 400,000 per cm. The index is at 1550 nm, from that spectrum alone. The index leaves out the defects' absorption, below the Tauc gap or under 0.25 eV in r²SCAN. A nearly gapless cell's index can be a fifth from the others'.", "check_against_measurements": {"summary": "Against measurements on chalcogenide films and glasses, this method's mean error, and its root-mean-square error in a change, were: density 3% low and 4% (32 cases, and 1 with no value); Young's modulus 14% low and 20% (32 cases); index 7% high and 11% (18 cases); dielectric constant κ 4% high and 24% (8 cases, and 2 with no value); Tauc gap 22% low and 29% (27 cases). Over amorphous materials of all sorts, they were 1% high and 2% for 50 bond lengths, and 1% high and 13% for 53 coordination numbers. Between like materials the Tauc gap did no better than predicting no change. There were too few cases to judge dielectric constant κ. No formation energy or thermal conductivity was compared.", "properties": {"density": {"bar": "met", "least_change_taken_as_resolved": "10%"}, "Young's modulus": {"bar": "missed, with an error in a change of 20%, against a bar of 13% and 44% for predicting no change", "least_change_taken_as_resolved": "22%"}, "refractive index": {"bar": "missed, with an error in a change of 11%, against a bar of 3.5% and 22% for predicting no change", "least_change_taken_as_resolved": "13%"}, "mean bond length": {"bar": "missed, with an error in a change of 2.7% among films, against a bar of 2% and 22% for predicting no change", "least_change_taken_as_resolved": "4%"}, "mean coordination number": {"bar": "missed, with an error in a change of 13% (15% among films), against a bar of 10% and 69% for predicting no change", "least_change_taken_as_resolved": "17%"}}, "failed": {"Tauc gap, between like materials": "an error in a change of 29%, against a bar of 9% and 24% for predicting no change"}}, "atoms_in_the_cell": {"Ge": 32, "Sb": 34, "Te": 34}, "density_g_per_cm3": 5.732, "youngs_modulus_gpa": 33.69, "mean_coordination": 3.04, "mean_bond_length_angstrom": 2.731, "formation_energy_ev_per_atom": 0.086, "bulk_modulus_gpa": 24.474, "shear_modulus_gpa": 13.258, "failures": [], "structure_from_the_learned_potential": {"cubic_cell_side_angstrom": 14.587, "positions_angstrom": {"Ge": [[6.608, 1.626, 9.952], [1.809, 3.476, 13.056], [3.4, 2.183, 4.07], [10.689, 0.3, 9.907], [2.488, 13.356, 5.501], [2.135, 7.576, 6.936], [1.333, 5.175, 1.958], [8.397, 0.347, 8.803], [12.862, 2.886, 12.445], [1.78, 5.253, 6.12], [11.086, 1.189, 12.237], [11.347, 4.685, 11.69], [11.641, 11.614, 2.235], [3.658, 4.234, 9.558], [0.082, 6.217, 10.575], [9.897, 11.76, 6.923], [10.228, 7.677, 5.791], [2.661, 9.39, 10.175], [0.906, 2.143, 4.347], [2.431, 11.034, 6.544], [0.041, 11.576, 7.315], [4.808, 12.253, 1.733], [8.849, 9.639, 6.038], [10.622, 9.32, 2.362], [4.745, 8.186, 1.955], [0.908, 8.068, 9.053], [5.662, 10.268, 2.97], [1.946, 3.015, 0.912], [3.293, 6.401, 2.936], [0.363, 0.017, 5.52], [1.145, 5.836, 12.774], [0.159, 13.204, 1.281]], "Sb": [[6.808, 10.434, 14.079], [4.073, 12.16, 13.734], [12.831, 5.768, 7.144], [10.96, 0.357, 5.063], [13.216, 13.36, 3.881], [11.438, 5.178, 3.099], [11.037, 4.005, 5.735], [12.583, 3.978, 0.362], [10.979, 7.625, 8.314], [10.672, 1.521, 2.399], [12.175, 7.824, 4.016], [14.201, 6.465, 0.302], [6.548, 10.868, 11.198], [13.837, 3.914, 9.306], [0.5, 1.837, 11.442], [5.689, 14.524, 13.351], [4.826, 8.004, 10.732], [9.162, 9.7, 10.783], [0.501, 12.228, 11.362], [4.176, 1.609, 1.508], [8.638, 5.568, 5.62], [9.958, 4.78, 13.981], [8.984, 2.041, 13.639], [8.591, 5.399, 2.7], [8.372, 6.386, 8.749], [12.181, 1.488, 8.038], [14.574, 4.645, 4.257], [9.68, 10.553, 13.525], [12.374, 14.088, 13.882], [6.819, 13.702, 5.295], [3.644, 6.739, 13.072], [7.627, 3.485, 11.539], [4.406, 3.994, 12.52], [12.502, 11.609, 12.523]], "Te": [[12.331, 7.08, 11.412], [11.194, 12.345, 9.987], [7.922, 13.249, 12.147], [4.161, 4.659, 4.896], [4.28, 6.566, 8.25], [6.564, 7.683, 0.148], [8.158, 2.605, 2.968], [5.758, 3.334, 8.183], [5.392, 4.027, 0.726], [8.436, 1.6, 6.504], [9.417, 12.627, 4.408], [2.429, 9.141, 1.259], [2.109, 8.447, 4.154], [12.781, 11.113, 5.512], [7.043, 8.742, 7.669], [8.326, 7.103, 11.535], [13.622, 9.927, 9.093], [4.461, 0.466, 10.82], [8.133, 9.19, 3.447], [1.682, 3.242, 7.871], [2.599, 13.273, 2.848], [3.303, 11.658, 9.007], [9.912, 3.688, 9.686], [6.636, 14.049, 2.156], [14.528, 1.589, 1.958], [7.407, 12.624, 8.102], [1.493, 9.858, 12.449], [14.408, 14.281, 8.095], [4.183, 0.692, 6.146], [10.553, 8.139, 0.058], [5.332, 11.077, 5.391], [13.629, 10.662, 0.723], [10.111, 13.459, 0.869], [1.7, 13.93, 13.439]]}}, "structure_relaxed_by_dft": {"cubic_cell_side_angstrom": 14.627, "positions_angstrom": {"Ge": [[6.597, 1.543, 9.936], [1.762, 3.332, 13.077], [3.435, 2.257, 4.129], [10.739, 0.291, 9.89], [2.521, 13.447, 5.636], [2.42, 7.723, 7.09], [1.316, 5.136, 1.923], [8.448, 0.338, 8.812], [12.874, 2.968, 12.293], [1.911, 5.421, 6.178], [11.097, 1.238, 12.182], [11.342, 4.763, 11.537], [11.628, 11.756, 2.288], [3.721, 4.058, 9.691], [0.045, 6.279, 10.617], [9.749, 11.741, 6.914], [10.228, 7.821, 5.822], [2.59, 9.378, 10.317], [0.924, 2.208, 4.41], [2.564, 11.028, 6.571], [0.151, 11.596, 7.35], [4.817, 12.198, 1.729], [8.671, 9.679, 5.972], [10.583, 9.43, 2.37], [4.712, 8.128, 1.83], [0.947, 8.037, 9.075], [5.464, 10.189, 3.077], [1.955, 2.965, 0.909], [3.273, 6.38, 2.863], [0.372, 0.072, 5.599], [1.116, 5.718, 12.777], [0.184, 13.19, 1.464]], "Sb": [[6.857, 10.362, 14.226], [4.014, 12.127, 13.744], [12.915, 5.995, 7.137], [11.026, 0.233, 5.241], [13.283, 13.374, 3.955], [11.6, 5.307, 3.053], [11.171, 4.174, 5.693], [12.605, 3.834, 0.205], [10.917, 7.669, 8.38], [10.948, 1.527, 2.586], [12.175, 7.959, 4.015], [14.155, 6.359, 0.241], [6.476, 10.888, 11.381], [13.846, 4.077, 9.195], [0.422, 1.723, 11.448], [5.563, 14.543, 13.343], [4.763, 8.009, 10.97], [9.119, 9.707, 10.882], [0.555, 12.401, 11.39], [4.197, 1.571, 1.583], [8.714, 5.66, 5.596], [10.003, 4.759, 13.916], [8.97, 2.068, 13.615], [8.711, 5.336, 2.663], [8.303, 6.346, 8.686], [12.136, 1.555, 7.996], [0.071, 4.746, 4.324], [9.72, 10.582, 13.603], [12.56, 14.301, 13.792], [6.877, 13.87, 5.274], [3.613, 6.567, 13.185], [7.628, 3.456, 11.462], [4.426, 3.849, 12.648], [12.565, 11.746, 12.501]], "Te": [[12.392, 7.184, 11.555], [11.251, 12.366, 9.96], [7.854, 13.303, 12.172], [4.257, 4.749, 4.859], [4.348, 6.491, 8.552], [6.584, 7.592, 0.054], [8.364, 2.523, 3.024], [5.804, 3.316, 8.173], [5.47, 3.983, 0.793], [8.532, 1.611, 6.513], [9.356, 12.638, 4.36], [2.308, 9.074, 1.149], [2.039, 8.541, 3.913], [12.969, 11.073, 5.521], [6.929, 8.69, 7.624], [8.344, 7.073, 11.562], [13.668, 9.835, 9.006], [4.387, 0.424, 10.757], [7.997, 9.192, 3.376], [1.733, 3.37, 7.886], [2.627, 13.23, 2.945], [3.407, 11.562, 9.079], [9.837, 3.653, 9.545], [6.729, 13.921, 2.017], [14.569, 1.638, 2.032], [7.341, 12.72, 8.027], [1.249, 9.906, 12.503], [14.369, 14.403, 8.144], [4.223, 0.785, 6.242], [10.534, 8.151, 0.11], [5.279, 11.131, 5.48], [13.668, 10.735, 0.838], [10.292, 13.782, 0.861], [1.818, 13.993, 13.481]]}}, "run_times": ["melt and quench on a learned NEP in LAMMPS, and an anneal on PET-MAD-S 1.6, 6 runs (100 atoms): 1,160 to 1,261 s each on 4 vCPUs (AMD EPYC).", "r²SCAN+rVV10 relaxation in VASP, 6 runs (100 atoms): 734 to 1,716 s each on 16 vCPUs (AMD EPYC, Intel Xeon).", "r²SCAN response to a field in VASP, with no result, 2 runs: 109 to 121 s each on 16 vCPUs (AMD EPYC).", "r²SCAN+rVV10 elastic constants in VASP, 6 runs (100 atoms): 737 to 2,111 s each on 16 vCPUs (AMD EPYC, Intel Xeon).", "HSE06 levels in VASP, 4 runs (100 atoms): 148 to 330 s each on 16 vCPUs (AMD EPYC, Intel Xeon).", "r²SCAN optical spectrum in VASP, 4 runs (100 atoms): 558 to 904 s each on 16 vCPUs (AMD EPYC).", "r²SCAN response to a field in VASP, 2 runs (100 atoms): 2,859 to 4,981 s each on 16 vCPUs (AMD EPYC).", "r²SCAN+rVV10 force constants in VASP, 2 runs (100 atoms): 587 to 688 s each on 16 vCPUs (AMD EPYC)."]}